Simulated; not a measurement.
{"material": "amorphous Ca₅₅Mg₄₅", "nominal_atomic_percent": {"Ca": 55.0, "Mg": 45.0}, "how_its_cells_were_made": "The learned potential PET-MAD-S 1.6 cooled 6 melts of about 100 atoms (starting temperature 1300 to 1400 K) at 14 to 15 K/ps, with its pressure corrected to DFT's, to 45% of their starting temperature, and then to 300 K in a few ps. VASP, in r²SCAN at one k-point, without spin, then relaxed each glass's atoms and volume at 0 K. So fast a quench leaves more disorder than a real glass has, and the composition may really crystallise or unmix.", "cell": "Number 3 of 6. One cell's values scatter about the glass's.", "atoms_in_the_cell": {"Ca": 55, "Mg": 45}, "structure": {"method": "A learned potential's quench, relaxed in r²SCAN by VASP.", "cubic_cell_side_angstrom": 14.993, "positions_angstrom": {"Ca": [[13.86, 2.61, 5.66], [9.74, 9.25, 0.44], [8.94, 2.84, 9.03], [11.87, 9.84, 3.85], [1.11, 3.76, 11.04], [10.86, 2.6, 3.76], [4.19, 4.78, 9.47], [2.02, 1.56, 8.1], [3.02, 3.32, 14.13], [10.72, 11.78, 9.4], [4.69, 5.74, 1.78], [10.72, 0.23, 6.86], [3.9, 3.63, 5.61], [1.37, 0.36, 4.47], [10.79, 5.05, 6.56], [10.85, 5.9, 10.51], [14.4, 0.19, 11.49], [8.06, 14.44, 10.51], [9.16, 11.65, 6.02], [2.81, 7.1, 4.7], [14.27, 2.56, 14.3], [13.8, 6.48, 4.2], [14.59, 8.09, 10.03], [5.38, 5.96, 13.1], [12.05, 8.39, 7.47], [0.86, 12.15, 13.55], [0.83, 9.67, 2.56], [4.64, 1.62, 2.46], [7.52, 1.93, 5.4], [10.0, 3.37, 0.53], [12.93, 2.91, 9.21], [8.24, 11.05, 12.41], [0.49, 5.37, 7.45], [13.69, 5.8, 12.9], [12.98, 11.24, 0.59], [6.37, 2.55, 11.71], [5.46, 8.89, 10.93], [4.75, 9.88, 2.88], [8.06, 14.64, 14.41], [6.02, 9.13, 6.39], [1.22, 3.79, 2.82], [6.99, 5.54, 6.71], [10.31, 6.43, 2.85], [3.42, 9.4, 14.26], [6.59, 13.37, 3.44], [4.76, 12.75, 12.09], [2.91, 8.05, 8.38], [11.72, 9.19, 12.22], [11.42, 13.23, 13.0], [8.69, 8.58, 9.05], [1.22, 6.5, 0.44], [10.92, 2.12, 12.4], [12.72, 13.7, 3.83], [3.75, 13.07, 0.77], [14.18, 14.14, 7.93]], "Mg": [[2.27, 6.96, 11.9], [6.79, 11.53, 0.5], [4.78, 14.12, 8.93], [3.91, 11.2, 8.85], [12.74, 11.5, 6.68], [9.56, 14.49, 3.85], [7.33, 5.74, 10.23], [1.92, 13.35, 10.22], [7.02, 7.31, 3.47], [2.85, 10.35, 5.86], [8.44, 7.65, 12.58], [12.99, 7.84, 0.85], [2.43, 13.27, 7.05], [13.72, 1.53, 2.36], [4.95, 0.67, 14.06], [2.08, 0.12, 13.32], [0.12, 8.9, 6.17], [0.01, 8.96, 13.37], [8.14, 10.11, 3.19], [5.31, 12.27, 6.32], [5.67, 1.95, 8.27], [9.81, 12.4, 1.66], [0.64, 12.97, 2.12], [7.93, 6.03, 0.5], [6.95, 11.62, 9.04], [6.6, 3.21, 0.05], [14.01, 11.64, 10.77], [3.22, 12.75, 4.03], [8.63, 4.61, 12.78], [7.59, 4.26, 3.06], [1.57, 0.75, 1.15], [13.99, 14.4, 0.02], [13.0, 4.72, 1.44], [4.57, 0.21, 5.8], [7.99, 1.33, 2.17], [6.49, 8.58, 0.13], [11.15, 0.2, 1.02], [11.43, 14.97, 10.02], [0.32, 11.97, 5.16], [10.77, 6.28, 14.23], [7.38, 14.26, 7.24], [0.72, 10.96, 8.29], [3.54, 1.14, 10.99], [2.09, 10.19, 11.12], [9.24, 8.16, 5.55]]}}, "density": {"method": "The volume that VASP's r²SCAN gave after the learned potential's quench.", "known_error": "Against 31 measured amorphous metals it was 3% high on average, and its root-mean-square error in a change was 9%.", "g_per_cm3": 1.62}, "resistivity": {"method": "Calculated by the Kubo–Greenwood formula, in r²SCAN without spin, by our plane-wave PAW DFT code, at 500 eV on a shifted 3×3×3 mesh. The formula's delta function is broadened to a half-width of 0.1 eV at 1/e of its height. The conductivity is averaged over the axes. The structure is VASP's relaxed one, with no thermal motion, so the temperature enters only by the Fermi function. Spin–orbit coupling, localisation beyond the cell, and a real sample's impurities, voids and surfaces are left out.", "known_error": "It narrowly missed our bar on 93 measured amorphous metals with under 40% of Mn, Fe and Co. It was about 10% low on average, and the root-mean-square error of the logarithm was 26% (32% among films), against 53% for one constant. By a split made afterwards, the 71 that are based on transition metals give 21% against 28%, with 83% of clearly different pairs in the right order, where our bar is 85%. All ten that measure over 300 µΩ cm came out at 0.4 to 0.7 of that. Only one of the 93 held nitrogen, and none was a boride or phosphide of an early transition metal.", "cautions": ["Some of these results are doubtful; see the notes after them."], "at_300_k_microohm_cm": 65.1, "at_other_broadenings_microohm_cm": {"0.05 eV": 63.5, "0.2 eV": 74.4, "0.4 eV": 107.0}, "notes_on_the_results": {"cautions": ["In this cell, the program found no broadening at which the conductivity is level at 300 K.", "Among the 16 checked alloys that were calculated at under 100 µΩ cm, one constant did nearly as well as this method (27% against 24%), and so good a conductor can need a larger cell."]}}, "density_of_states": {"method": "Our sums over the same levels, in r²SCAN without spin, by our plane-wave PAW DFT code, each broadened by exp(−x²/s²) with s = 0.15 eV, and counting both spins.", "known_error": "It wasn't checked against measurements. A measured Sommerfeld coefficient is larger than the bare one, by the electrons' coupling to vibrations and spins.", "at_the_fermi_level_per_ev_and_atom": 0.8}, "run_times": ["r²SCAN ground state and Kubo–Greenwood sums in our DFT code (100 atoms): 417 s on 16 vCPUs (AMD EPYC)."]}